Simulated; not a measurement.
{"material": "ZnO, as a (0001) film at -2% biaxial strain", "series": ["Wurtzites, in a cell of 48 formula units, as a film at -2% strain: the host changes", "ZnO, in a cell of 48 formula units, as a film: the strain changes"], "method": "Plane-wave PAW DFT in our DFT code, with static nuclei, in a neutral periodic cell of 48 formula units, Zn48O48. Structures were searched with the learned potential PET-MAD, which also proposed the steps, and relaxed on r²SCAN+rVV10's forces at the k-point (¼, ¼, ¼). Values in r²SCAN, PBEsol and LDA are each relaxed again in that functional, on its own lattice, and HSE06's are single points on the r²SCAN+rVV10 structures. Energies, gaps and charges are taken on four k-points that include Γ, after a search for lower electronic states, which also tries spin in the main method, and in the others if the gap is narrow. A gap is between the last filled and the first empty level there, a defect's included. The smooth cutoff is centred at 570 eV, or 510 eV in HSE06. The film is a bulk cell with no surfaces, whose plane is held at this strain from the same composition's stress-free wurtzite phase (positive is tensile). Its height is free. The RPA (with screening to 400 eV) is a single point on r²SCAN's orbitals, with the r²SCAN+rVV10 structures folded back to their small cells (8×8×5 k-points for 4 atoms). Coordinations are Hoppe's effective ones, with their weighted bond lengths. Uniform reversal is a climbing elastic band on which the columns of atoms along c are held in step. The atoms are otherwise free. A barrier is its top over the starting state. That top wasn't tested for a second unstable direction, so a lower way may lie beside it. The polarisation is half the charge that a reversal moves along c, by Berry phases. Those phases, and the images' and the reversed state's energies, are at (¼, ¼, ¼). The steepest slope is the field along c at which the band's own path would run downhill throughout. Nothing is relaxed in a field, so it only estimates the intrinsic coercive field. Real films switch by nuclei and moving walls, at lower fields. The free path holds no atoms, and its barrier depends on the cell's size. It was searched with PET-MAD, on which its way between the saddles rests. The other methods have only the saddle that is highest in the main one.", "known_errors": ["The checks against measurements give mean differences, for r²SCAN+rVV10 unless another method is named. Our marks were set beforehand. A value's is in brackets, and changes between compositions or stresses have to be within 50% of their size, with 80% going the right way.", "The polarisation, against the remanent one of AlScN, AlBN, AlYN, AlGdN, GaScN and ZnMgO films: 7% off on 15 values (mark 10%); the changes are 37% off; 6 of 6 go the right way. This met our marks.", "The steepest slope of a uniform reversal's energy against its polarisation, in stress-free cells, against alloy films' coercive fields: 4.0 times as large on 9 values (mark 50%). This missed our marks. In clamped AlScN it's 6 times. Films switch by nuclei and moving walls.", "That slope's relative changes, against those of coercive fields: the changes are 39% off; 12 of 14 go the right way. This met our marks.", "Barriers have no measured values. Other dopants weren't checked, nor the effects of vacancies.", "VASP's r²SCAN+rVV10 differs by 1% on 6 barriers (of 228 meV per formula unit on average).", "In undoped crystals, on 24 barriers (of 409 meV per formula unit on average), the differences from the RPA are 3% for r²SCAN+rVV10, 4% for r²SCAN, 8% for PBEsol, 4% for LDA and 2% for HSE06.", "The free path is searched twice, the second time harder, and the lower sound one is kept. ", "Our DFT code warns that the Berry phases' mesh is coarse, but 2×2×4 k-points changed 7 polarisations by 0.2% at most.", "Another quasi-random arrangement of the dopants changed 12 uniform barriers by 4% on average, and 19 meV per formula unit at most."], "starting_state": {"r²SCAN+rVV10": {"a_A": 3.161, "c_A": 5.304, "c_over_a": 1.678, "mean_u": 0.3689, "least_and_most_buckling_of_a_column_A": [0.7, 0.7], "volume_per_cation_site_A3": 22.95, "by_element": {"Zn": {"coordination": 4.0, "bond_A": 1.954, "bader_charge_e": 1.29}, "O": {"coordination": 4.0, "bond_A": 1.954, "bader_charge_e": -1.29}}, "mean_stress_in_the_plane_GPa": -4.5}, "gap_eV": {"r²SCAN+rVV10": 1.19, "HSE06": 2.54}}, "uniform_reversal": {"by the layered hexagonal structure": {"motion": "Each buckled layer flattens, and buckles the other way.", "barrier_meV_per_formula_unit": {"r²SCAN+rVV10": 385.1, "r²SCAN": 372.6, "PBEsol": 367.3, "LDA": 404.8, "HSE06": 411.2, "RPA@r²SCAN": 415.8}, "polarisation_uC_per_cm2": {"r²SCAN+rVV10": 94.5, "r²SCAN": 93.6, "PBEsol": 94.4, "LDA": 97.3}, "steepest_slope_as_a_field_there_and_back_MV_per_cm": {"r²SCAN+rVV10": [41.3, 41.3], "r²SCAN": [40.5, 40.5], "PBEsol": [39.8, 39.9], "LDA": [43.8, 43.9]}, "reversed_state's_energy_meV_per_formula_unit": {"r²SCAN+rVV10": 0.0, "r²SCAN": 0.0, "PBEsol": 0.0, "LDA": 0.0}, "r²SCAN+rVV10": {"anions'_mean_travel_against_the_cations_A": 1.391, "effective_charge_of_an_anion_over_that_travel_e": -1.95, "images": {"charge_switched_uC_per_cm2": [0.0, 7.5, 21.2, 40.1, 59.7, 77.7, 94.5, 111.3, 129.5, 149.8, 168.5, 181.7, 189.0], "energy_meV_per_formula_unit": [0.0, 17.4, 75.0, 178.8, 289.2, 361.4, 385.4, 361.5, 288.6, 174.0, 71.6, 17.0, 0.0], "largest_force_left_eV_per_A": 0.04}}, "top": {"r²SCAN+rVV10": {"a_A": 3.161, "c_A": 4.988, "c_over_a": 1.578, "mean_u": 0.5, "least_and_most_buckling_of_a_column_A": [0.0, 0.0], "volume_per_cation_site_A3": 21.58, "by_element": {"Zn": {"coordination": 3.0, "bond_A": 1.827, "bader_charge_e": 1.3}, "O": {"coordination": 3.0, "bond_A": 1.827, "bader_charge_e": -1.3}}, "mean_stress_in_the_plane_GPa": -33.0}, "gap_eV": {"r²SCAN+rVV10": 1.4, "HSE06": 2.86}}}}, "lowest_free_path_found": {"search": "PET-MAD relaxed 10 paths, towards 1 reversed state. The one that was kept, by its r²SCAN+rVV10 top, began as the route by the layered hexagonal structure, taken by single columns. It has 21 high summits in PET-MAD, of which r²SCAN+rVV10 refined 1.", "barrier_meV_per_formula_unit": {"r²SCAN+rVV10": 80.5, "r²SCAN": 73.1, "PBEsol": 70.3, "LDA": 79.7, "HSE06": 67.6}, "r²SCAN+rVV10": {"barrier_eV_per_cell": 3.86, "barrier_over_the_lowest_uniform_one": 0.21, "columns_at_the_top": {"under a fifth of the way": 17, "on their way": 1, "over four fifths of the way": 6}}, "top": {"r²SCAN+rVV10": {"a_A": 3.161, "c_A": 5.42, "c_over_a": 1.715, "mean_u": 0.4342, "least_and_most_buckling_of_a_column_A": [-0.71, 0.76], "volume_per_cation_site_A3": 23.45, "by_element": {"Zn": {"coordination": 3.9, "bond_A": 1.945, "bader_charge_e": 1.29}, "O": {"coordination": 3.9, "bond_A": 1.945, "bader_charge_e": -1.29}}, "mean_stress_in_the_plane_GPa": -6.2}, "gap_eV": {"r²SCAN+rVV10": 1.17, "HSE06": 2.54}}}, "changes": {"from": "ZnO, as a (0001) film at 0% biaxial strain", "the barrier to uniform reversal by the layered hexagonal structure, in meV per formula unit": {"r²SCAN+rVV10": 133.6, "r²SCAN": 123.5, "PBEsol": 120.3, "LDA": 136.0, "HSE06": 124.9, "RPA@r²SCAN": 137.7, "methods_agree_on_the_sign": "yes"}, "the barrier on the lowest free path found, in meV per formula unit": {"r²SCAN+rVV10": 11.0, "r²SCAN": 9.4, "PBEsol": 8.9, "LDA": 10.3, "HSE06": 7.2, "methods_agree_on_the_sign": "yes"}, "the polarisation that reverses by the layered hexagonal structure, in μC/cm²": {"r²SCAN+rVV10": 9.0, "r²SCAN": 8.7, "PBEsol": 8.8, "LDA": 9.2, "methods_agree_on_the_sign": "yes"}}, "r²SCAN+rVV10_structure_at_the_top_by_the_layered_hexagonal_structure": {"cell_A": [[9.483, 0.0, 0.0], [0.0, 10.95, 0.0], [0.0, 0.0, 9.976]], "fractional_positions": {"Zn": "0.0000 0.0000 0.9672; 0.1666 0.2500 0.9672; 0.0000 0.1667 0.2172; 0.1667 0.4167 0.2172; 0.0000 0.0000 0.4672; 0.1666 0.2500 0.4672; 0.0000 0.1667 0.7172; 0.1667 0.4167 0.7172; 0.0000 0.5000 0.9672; 0.1666 0.7500 0.9672; 0.0000 0.6667 0.2172; 0.1667 0.9167 0.2172; 0.0000 0.5000 0.4672; 0.1666 0.7500 0.4672; 0.0000 0.6667 0.7172; 0.1667 0.9167 0.7172; 0.3333 0.0000 0.9672; 0.5000 0.2500 0.9672; 0.3334 0.1667 0.2172; 0.5000 0.4167 0.2172; 0.3333 0.0000 0.4672; 0.5000 0.2500 0.4672; 0.3334 0.1667 0.7172; 0.5000 0.4167 0.7172; 0.3333 0.5000 0.9672; 0.5000 0.7500 0.9672; 0.3334 0.6667 0.2172; 0.5000 0.9167 0.2172; 0.3333 0.5000 0.4672; 0.5000 0.7500 0.4672; 0.3334 0.6667 0.7172; 0.5000 0.9167 0.7172; 0.6666 0.0000 0.9672; 0.8333 0.2500 0.9672; 0.6667 0.1667 0.2172; 0.8334 0.4167 0.2172; 0.6666 0.0000 0.4672; 0.8333 0.2500 0.4672; 0.6667 0.1667 0.7172; 0.8334 0.4167 0.7172; 0.6666 0.5000 0.9672; 0.8333 0.7500 0.9672; 0.6667 0.6667 0.2172; 0.8334 0.9167 0.2172; 0.6666 0.5000 0.4672; 0.8333 0.7500 0.4672; 0.6667 0.6667 0.7172; 0.8334 0.9167 0.7172", "O": "0.0001 0.0000 0.2172; 0.1667 0.2500 0.2172; 0.9999 0.1667 0.4672; 0.1666 0.4167 0.4672; 0.0001 0.0000 0.7172; 0.1667 0.2500 0.7172; 0.9999 0.1667 0.9672; 0.1666 0.4167 0.9672; 0.0001 0.5000 0.2172; 0.1667 0.7500 0.2172; 0.9999 0.6667 0.4672; 0.1666 0.9167 0.4672; 0.0001 0.5000 0.7172; 0.1667 0.7500 0.7172; 0.9999 0.6667 0.9672; 0.1666 0.9167 0.9672; 0.3334 0.0000 0.2172; 0.5001 0.2500 0.2172; 0.3333 0.1667 0.4672; 0.4999 0.4167 0.4672; 0.3334 0.0000 0.7172; 0.5001 0.2500 0.7172; 0.3333 0.1667 0.9672; 0.4999 0.4167 0.9672; 0.3334 0.5000 0.2172; 0.5001 0.7500 0.2172; 0.3333 0.6667 0.4672; 0.4999 0.9167 0.4672; 0.3334 0.5000 0.7172; 0.5001 0.7500 0.7172; 0.3333 0.6667 0.9672; 0.4999 0.9167 0.9672; 0.6667 0.0000 0.2172; 0.8334 0.2500 0.2172; 0.6666 0.1667 0.4672; 0.8333 0.4167 0.4672; 0.6667 0.0000 0.7172; 0.8334 0.2500 0.7172; 0.6666 0.1667 0.9672; 0.8333 0.4167 0.9672; 0.6667 0.5000 0.2172; 0.8334 0.7500 0.2172; 0.6666 0.6667 0.4672; 0.8333 0.9167 0.4672; 0.6667 0.5000 0.7172; 0.8334 0.7500 0.7172; 0.6666 0.6667 0.9672; 0.8333 0.9167 0.9672"}}, "run_times": ["one route's r²SCAN+rVV10 relaxations and elastic bands in our DFT code, with starts and steps from PET-MAD (96 atoms): 636 s on 4 vCPUs (AMD EPYC).", "a search for paths with PET-MAD, and its r²SCAN+rVV10 saddles in our DFT code (96 atoms): 1,480 s on 8 vCPUs (AMD EPYC).", "a search for paths with PET-MAD, and its r²SCAN+rVV10 saddles in our DFT code (96 atoms): 2,117 s on 16 vCPUs (AMD EPYC).", "r²SCAN+rVV10 single points in our DFT code, with a search for lower electronic states and Bader charges (96 atoms): 291 s on 8 vCPUs (AMD EPYC).", "the phases, bands and saddle relaxed again in r²SCAN, in our DFT code, with steps from PET-MAD (96 atoms): 802 s on 4 vCPUs (AMD EPYC).", "r²SCAN single points in our DFT code, with a search for lower electronic states (96 atoms): 62 s on 8 vCPUs (AMD EPYC).", "the phases, bands and saddle relaxed again in PBEsol, in our DFT code, with steps from PET-MAD (96 atoms): 545 s on 4 vCPUs (AMD EPYC).", "PBEsol single points in our DFT code, with a search for lower electronic states (96 atoms): 210 s on 8 vCPUs (AMD EPYC).", "the phases, bands and saddle relaxed again in LDA, in our DFT code, with steps from PET-MAD (96 atoms): 601 s on 4 vCPUs (AMD EPYC).", "LDA single points in our DFT code, with a search for lower electronic states (96 atoms): 47 s on 8 vCPUs (AMD EPYC).", "HSE06 single points in our DFT code, with a search for lower electronic states (96 atoms): 32 s on one H200.", "single point with r²SCAN, then the RPA, in our DFT code, 2 runs (4 atoms): 14 to 15 s each on one H100.", "single point with r²SCAN, then the RPA, in our DFT code (4 atoms): 12 s on one H200.", "r²SCAN+rVV10 single points in our DFT code, with a search for lower electronic states and Berry phases (96 atoms): 122 s on 8 vCPUs (AMD EPYC).", "r²SCAN single points in our DFT code, with a search for lower electronic states and Berry phases (96 atoms): 135 s on 8 vCPUs (AMD EPYC).", "PBEsol single points in our DFT code, with a search for lower electronic states and Berry phases (96 atoms): 125 s on 8 vCPUs (AMD EPYC).", "LDA single points in our DFT code, with a search for lower electronic states and Berry phases (96 atoms): 88 s on 8 vCPUs (AMD EPYC)."]}